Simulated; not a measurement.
{"formula": "La2Cu3Si5", "space_group": "Ibam", "property": "relaxed structure and formation energy", "method": {"name": "r²SCAN", "program": "dft", "known_error": "On alloys and other crystals with few anions or none in our tests, it missed measured formation enthalpies by 0.05 eV per atom and volumes by 1.5% on average. Its competing phases and elements may have used any of our builds. Put on one zero, their energies agreed within 0.13 meV per atom in nine of ten, but about one magnetic run in fifty ended in another state."}, "notes": ["A learned potential took the relaxation's first steps, and DFT finished it. No distortion of lower symmetry was looked for, except any that an order of spins or orbitals brings, so the crystal may be unstable against one.", "The hull is built from a list of measured and predicted phases of these elements, in the same method. Most of those were relaxed by a learned potential and then loosely by DFT, which in a few left the potential's cell as it was.", "In our tests the cohesive energies of 22 transition metals missed by 0.4 eV per atom on average, and a compound carries its elements' errors in proportion.", "The states at the Fermi level are averaged over about 0.1 eV.", "A label such as Cu1 counts that element's sites, in the structure's order.", "The formation energy is relative to double hcp La, fcc Cu and diamond Si.", "Our list of phases has no other structure of this formula, so none was compared."], "structure": {"cell": {"a": 9.805, "b": 11.865, "c": 5.942}, "sites": [["La", "8j", 0.2443, 0.3759, 0], ["Cu", "4a", 0, 0, 0.25], ["Cu", "8j", 0.1202, 0.6311, 0], ["Si", "4b", 0.5, 0, 0.25], ["Si", "8g", 0, 0.2419, 0.25], ["Si", "8j", 0.1351, 0.1179, 0]], "relaxed_in": "r²SCAN", "before_relaxation": {"source": "a calculated one from the Alexandria database", "space_group": "Ibam", "cell": {"a": 9.818, "b": 11.911, "c": 5.962}, "sites": [["La", "8j", 0.2439, 0.3756, 0], ["Cu", "4a", 0, 0, 0.25], ["Cu", "8j", 0.1201, 0.6315, 0], ["Si", "4b", 0.5, 0, 0.25], ["Si", "8g", 0, 0.2409, 0.25], ["Si", "8j", 0.1365, 0.1177, 0]]}}, "values": {"formation_energy_eV_per_atom": -0.501, "energy_above_hull_meV_per_atom": 72, "cohesive_energy_eV_per_atom": 4.79, "band_gap_eV": 0.0, "states_at_fermi_level_per_eV_per_atom": 0.28, "unenhanced_sommerfeld_coefficient_mJ_per_K2_per_mol_of_atoms": 0.66, "density_g_per_cm3": 5.85, "volume_Å3_per_atom": 17.28, "magnetic_order": "none", "dimensions_of_bonding": 3, "is_polar": false, "nearest_neighbours_Å": {"Cu–Si": 2.4, "La–Si": 3.1}, "neighbours": {"La": "10 Si at 3.10 to 3.24 Å and 6 Cu (1 at 3.19, 2 at 3.21 and 3 at 3.26 Å) [1 more Si at 3.83 Å]", "Cu1": "6 Si (4 at 2.43 and 2 at 2.87 Å), 2 Cu at 2.97 Å and 4 La at 3.26 Å", "Cu2": "5 Si (1 at 2.40, 2 at 2.42 and 2 at 2.45 Å) and 4 La (1 at 3.19, 2 at 3.21 and 1 at 3.26 Å)", "Si1": "4 Cu at 2.45 Å, 4 Si (2 at 2.97 and 2 at 3.06 Å) and 4 La at 3.18 Å", "Si2": "3 Cu (2 at 2.42 and 1 at 2.87 Å), 2 Si at 2.48 Å and 4 La (2 at 3.23 and 2 at 3.24 Å) [3 more Si at 2.97 to 3.06 Å]", "Si3": "3 Cu (1 at 2.40 and 2 at 2.43 Å), 2 Si at 2.48 Å and 4 La (1 at 3.10, 2 at 3.20 and 1 at 3.24 Å) [1 more La at 3.83 Å]"}, "lowest_mixture_of_other_formulas": [{"formula": "LaCu2Si2", "space_group": "I4/mmm", "share_of_atoms": 0.667, "formation_energy_eV_per_atom": -0.615, "structure_is_from": "the Materials Project"}, {"formula": "La2CuSi3", "space_group": "Fmmm", "share_of_atoms": 0.2, "formation_energy_eV_per_atom": -0.811, "structure_is_from": "Alexandria"}, {"formula": "Si", "share_of_atoms": 0.133}], "energy_above_that_mixture_meV_per_atom": 72}, "notes_on_the_results": {"notes": ["The relaxed crystal is itself among the listed phases, one from Alexandria.", "No lower state came from starting with parallel spins.", "Its electrons could fill whole bands, but these overlap the next by at least 1.00 eV."]}, "run_times": {"relaxation_and_ground_state": ["The learned potential PET-MAD, first guess at the structure, which DFT may not use (20 atoms): 14 s on 4 vCPUs (AMD EPYC).", "r²SCAN single point, 2 runs (20 atoms): 17 s (96 k-points, light settings) and 25 s (32 k-points, spin-polarised) on 4 vCPUs (Intel Xeon).", "r²SCAN single point, 3 runs (20 atoms): from 10 s (96 k-points, spin-polarised, light settings) to 19 s (288 k-points) on 16 vCPUs, summing to 40 s.", "r²SCAN relaxation, 2 runs (20 atoms): 17 s (144 k-points, 5 steps) and 22 s (288 k-points, 4 steps) on 16 vCPUs (AMD EPYC).", "r²SCAN single point with band energies (20 atoms, 144 k-points, bands at 137 k-points): 25 s on 16 vCPUs (AMD EPYC).", "Together these used 31 vCPU-minutes."]}}